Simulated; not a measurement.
{"subject": "Segregation of P in place of Ni to the (101) twin boundary of NiSi (MnP type)", "series": ["Guests in place of Ni at the (101) twin boundary of NiSi (MnP type), in which the guest changes", "P in place of Ni at the grain boundaries of NiSi (MnP type), in which the boundary changes"], "method": "Plane-wave PAW r²SCAN, at a cutoff of 480 eV, with no spin–orbit coupling, zero-point energy or entropy. The periodic cell has 224 sites and one guest for every 1.01 nm² of the boundary, 10.1 Å from its images. Its size is fixed, and its second boundary, whose atoms are held, is 13.3 Å away. The learned potential PET-MAD proposed forms at the boundary from 46 starts. r²SCAN relaxed 8 of those forms, mostly the likeliest to be lowest. The perfect crystal, in a cell of 96 sites, was searched likewise. Throughout, the perfect crystal included, the guest replaces one Ni atom. It may prefer another sort of site, which isn't compared here. The boundary has more symmetry than the whole cell, so some of the forms that were relaxed may be near copies. Only the lowest of any that match is listed. A guest beside a vacancy wasn't tried, and a large one may lie lower there. Relaxations ran to 0.015 eV/Å, looser than the program's default, on 4 k-points with a Gaussian smearing of 0.25 eV. Each energy is a single point on 21 k-points, at a smearing of 0.15 eV, with a search for lower electronic states, extrapolated to no smearing. In those the program solves a few k-points and interpolates to the rest, which isn't its default, and the search's trials take a coarser mesh. The other cells' meshes are about as dense. The other methods are such single points on r²SCAN's lowest structures, scaled to their own volume of NiSi: PBEsol (360 eV, lengths × 0.9978) and RPBE (360 eV, lengths × 1.0162). Neighbours are an element's atoms up to 1.25 times as far as its nearest. A segregation energy is a form's energy less that of the guest's lowest form in the perfect crystal, so a negative one means that the boundary binds it. Whether the guest would dissolve or precipitate isn't tested.", "known_errors": "In our tests on 6 cases in conducting compounds, twice the area moved the lowest segregation energy by 0.03 eV on average (3% of the mean size, and at most 0.05 eV), and the change in the work of separation by 0.02 eV on average (2% of the mean size, and at most 0.03 eV). Harder searches on other potentials found a form over 0.05 eV lower, in the bulk or at the boundary, in 1 of 20 random cases, and on the faces in 1 of 20. The wider cells were of NiAl, RuAl and TiN, the searches were in those, ZrN and TaN, and neither had a silicide or an antisite.", "lab_check": "Too few measurements could be compared to pass or fail our segregation energies in conducting compounds. Against the only one, a loosely measured free energy in NiAl, r²SCAN bound the guest too strongly, by 438% of the measured size.", "clean_boundary": {"method": "r²SCAN", "crystal": "MnP type", "disorientation_deg": 85.01, "energy_J_m2": 0.573, "excess_volume_A": 0.15, "work_of_separation_J_m2": 3.5, "roomiest_hole_radius_A": 2.06, "roomiest_hole_radius_in_the_bulk_A": 1.93, "repeat_in_coincidence_cells": 2, "found_by": "A search of 978 trials on interatomic potentials, ranked by the learned PET-MAD, varied the grains' slide, the boundary's number of atoms and its repeat, at the crystal's composition. r²SCAN relaxed the lowest candidates, and this is the lowest of those that ended soundly, or the simplest that ties with it."}, "in_the_perfect_crystal": [{"form": "in place of Ni", "r²SCAN": {"site_without_the_guest": {"neighbours": "6 Si at a mean 2.34 Å and 4 Ni at a mean 2.67 Å", "Voronoi_volume_A3": 11.5}, "guest_off_that_site_A": 0.41, "guest_to_neighbours_A": {"Si": [2.26, 2.26, 2.39, 2.42, 2.64, 2.64], "Ni": [2.44, 2.49]}, "guest_Voronoi_volume_A3": 12.6, "largest_move_of_the_host_A": 0.38, "guest_Bader_charge_e": -1.4}}], "at_the_boundary": [{"form": "off its site, on the plane, with one Ni site (the roomiest) left empty 1.8 Å away", "r²SCAN": {"site_without_the_guest": {"neighbours": "5 Si at a mean 2.34 Å and 5 Ni at a mean 2.67 Å", "Voronoi_volume_A3": 12.2}, "guest_off_that_site_A": 1.84, "guest_to_neighbours_A": {"Ni": [2.2, 2.23, 2.3, 2.53], "Si": [2.46, 2.47, 2.67, 2.89, 2.92]}, "guest_Voronoi_volume_A3": 13.3, "largest_move_of_the_host_A": 0.83, "guest_Bader_charge_e": -0.63, "segregation_energy_eV": -1.97}}, {"form": "off its site, on the plane, with one Ni site left empty 1.8 Å away", "r²SCAN": {"site_without_the_guest": {"neighbours": "6 Si at a mean 2.33 Å and 3 Ni at a mean 2.73 Å", "Voronoi_volume_A3": 11.8}, "guest_off_that_site_A": 1.8, "guest_to_neighbours_A": {"Ni": [2.26, 2.26, 2.31, 2.31], "Si": [2.62, 2.81, 3.18, 3.18, 3.24, 3.24]}, "guest_Voronoi_volume_A3": 14.6, "largest_move_of_the_host_A": 1.36, "guest_Bader_charge_e": -0.35, "segregation_energy_eV": -1.57}}, {"form": "off its site, 0.3 Å from the plane, with one Ni site left empty 2.2 Å away", "r²SCAN": {"site_without_the_guest": {"neighbours": "6 Si at a mean 2.32 Å and 4 Ni at a mean 2.75 Å", "Voronoi_volume_A3": 11.7}, "guest_off_that_site_A": 2.25, "guest_to_neighbours_A": {"Ni": [2.15, 2.19, 2.24, 2.24], "Si": [2.32, 2.73, 2.78]}, "guest_Voronoi_volume_A3": 12.9, "largest_move_of_the_host_A": 1.2, "guest_Bader_charge_e": -0.65, "segregation_energy_eV": -1.28}}], "lowest_form": {"segregation_energy_eV": {"r²SCAN": -1.97, "PBEsol": -1.94, "RPBE": -1.64}, "agreement": "The methods agree on the sign. In r²SCAN, PBEsol and RPBE the boundary binds the guest. They span 0.33 eV, or 17% of the largest."}, "cohesion": {"method": "The cell is parted at the weakest cut that was found for the clean boundary (others may be as weak) by 13 Å of vacuum, with a dipole correction, and relaxed. The change in the work of separation is the guest's energy on the faces less that in its lowest form at the boundary (Rice and Wang's measure), so a positive one strengthens it and a negative one embrittles it. This is ideal brittle parting, with no plasticity, and it matters only as far as the guest gathers there. r²SCAN relaxed 4 of the potential's forms on the faces.", "lab_check": "Too few measurements could be compared to pass or fail our changes to cohesion in conducting compounds. r²SCAN had the right sign for 0 of 2 guests that mechanical tests find to strengthen NiAl's boundaries, or for 2 of 2 with the guest left where the cut finds it. No other compound was checked.", "doubts": ["Some of these results are doubtful; see the notes after them."], "with_the_guest_in_its_lowest_form_on_or_just_under_either_face": {"form": "1.3 Å beyond the outermost plane of a face that ends in Ni and Si, with one Ni site left empty on the other face", "r²SCAN": {"site_without_the_guest": {"neighbours": "4 Si at a mean 2.27 Å and 4 Ni at a mean 2.64 Å"}, "guest_to_neighbours_A": {"Ni": [2.37, 2.37, 2.4], "Si": [2.4, 2.4]}, "largest_move_of_the_host_A": 0.69, "guest_Bader_charge_e": -0.58, "change_in_work_function_eV": 0.18, "segregation_energy_eV": -3.67}, "change_in_work_of_separation_eV_per_guest": {"r²SCAN": -1.7, "PBEsol": -1.48, "RPBE": -1.57}, "at_this_coverage": {"r²SCAN": {"J_m2": -0.27, "percent_of_the_clean_work": -7.7}}, "agreement": "The methods agree on the sign. In r²SCAN, PBEsol and RPBE it lowers the work of separation of the boundary. They span 0.22 eV, or 13% of the largest."}, "with_the_guest_left_where_that_cut_finds_it": "the same form", "notes_on_the_results": {"doubts": ["A form that counts on the faces moves three or more of the host's atoms by over 0.6 Å in this narrow cell, so its energy may depend on the coverage. ", "So its faces are metastable, and the value of a guest that disturbs them is unsure by up to about 1.3 eV."]}}, "structure": {"about": "The lowest form at the boundary, relaxed in r²SCAN, in Å, from the guest outwards. The boundary is normal to z.", "cell": [[6.689, 7.559, 0.0], [-6.689, 7.559, 0.0], [0.0, 0.0, 26.658]], "atoms": "P 0.00 0.00 0.00; Ni -0.23 -1.09 -1.90; Ni -2.16 0.38 -0.39; Ni 1.27 -1.11 1.57; Si -0.17 2.43 -0.32; Si -0.18 -2.47 0.05; Ni -1.63 -1.12 1.57; Si 1.45 1.15 1.92; Si -1.87 1.21 1.84; Si 1.51 0.44 -2.46; Si -1.87 0.48 -2.68; Ni -0.17 2.77 1.85; Si 3.19 -1.53 0.19; Ni 1.49 2.66 -1.84; Si -0.19 -1.46 3.28; Si 1.53 -2.63 -1.94; Ni -1.84 2.64 -1.82; Si -1.90 -2.69 -1.95; Si -3.51 -1.54 0.20; Ni 1.80 -3.42 0.26; Ni 3.18 -1.05 -1.99; Si 3.20 2.24 -0.42; Si -0.16 2.33 -3.33; Ni -2.15 -3.45 0.26; Ni -0.14 0.14 -4.17; Ni -3.50 -1.07 -2.01; Si -0.19 1.67 3.85; Si -3.55 2.27 -0.35; Ni 1.48 0.09 4.00; Ni -1.87 0.10 3.97; Si 1.48 -3.32 2.50; Ni 1.62 4.10 0.26; Ni 3.11 2.66 1.78; Si -0.19 -2.12 -3.95; Ni -1.98 4.10 0.28; Si -1.87 -3.35 2.48; Si 3.12 -1.38 3.12; Ni 4.66 0.32 -0.43; Ni -3.54 2.74 1.84; Si -3.48 -1.39 3.12; Ni -4.95 0.32 -0.43; Ni -0.18 -4.81 1.69; Si 3.21 2.36 -3.30; Si 1.50 4.26 2.53; Ni 3.12 0.16 -4.20; Si 4.82 1.14 1.72; Si 3.18 1.66 3.83; Si -1.86 4.25 2.54; Ni 4.91 -1.16 1.64; Si -3.57 2.38 -3.32; Ni 1.37 -4.95 -1.79; Ni -0.20 -3.65 4.05; Si -3.54 1.68 3.82; Si 3.17 -2.13 -3.97; Ni -3.52 0.16 -4.24; Si 1.50 4.95 -1.92; Si 4.83 0.43 -2.68; Ni -1.69 -4.97 -1.79; Si -5.19 1.15 1.74; Si -1.84 4.94 -1.91; Ni -5.26 -1.17 1.64; Ni -0.19 -1.39 5.49; Ni -0.18 3.94 4.08; Si -0.18 5.68 0.12; Ni 1.49 -3.68 -4.12; Si -3.52 -2.13 -3.99; Ni -1.85 -3.70 -4.14; Ni 1.50 3.88 -4.12; Si -5.18 0.44 -2.68; Ni 1.49 -1.48 -5.54; Ni -1.84 3.87 -4.11; Si -0.15 -5.94 -0.29; Si 1.49 0.79 -5.76; Ni -1.84 -1.47 -5.55; Ni 1.50 2.31 5.41; Ni -0.17 2.37 -5.59; Si -1.83 0.79 -5.74; Ni -1.87 2.32 5.40; Ni 4.83 0.10 3.95; Si -0.17 -5.23 -3.41; Ni 3.14 -3.59 4.06; Ni 3.14 -1.39 5.43; Si 1.49 0.11 6.27; Ni 3.18 3.94 4.05; Si -1.87 0.12 6.24; Ni -5.19 0.11 3.95; Si 1.47 -2.99 5.63; Ni -3.52 -1.39 5.43; Si -1.86 -2.98 5.62; Si -0.18 5.43 -3.94; Ni -0.17 6.54 -1.93; Ni 3.16 2.37 -5.59; Si -0.17 6.14 3.22; Si -0.18 -5.90 3.74; Ni -3.53 2.37 -5.60; Si -0.18 2.04 6.97; Si -0.17 -1.75 -7.12; Si 1.50 4.58 5.61; Si -1.87 4.59 5.61; Ni 4.84 -1.48 -5.54; Si 1.50 -3.68 -6.39; Si 4.82 0.78 -5.75; Si -1.86 -3.68 -6.40; Si 1.49 3.87 -6.39; Ni 1.47 -5.24 5.39; Ni -0.19 -5.19 -5.64; Si -1.84 3.88 -6.37; Ni -1.85 -5.25 5.38; Ni -5.20 -1.48 -5.55; Ni 6.51 0.13 -4.23; Ni -0.19 -0.16 7.81; Si -5.20 0.78 -5.79; Si -0.18 1.35 -7.71; Si 4.84 0.11 6.21; Si 3.17 2.04 6.96; Si -0.18 -2.43 7.59; Si 3.16 -1.75 -7.11; Ni 1.49 -0.24 -7.90; Si -3.54 2.04 6.96; Ni -1.85 -0.24 -7.86; Si -5.20 0.10 6.22; Si -3.53 -1.75 -7.12; Ni -0.18 6.16 5.46; Ni 3.18 -0.17 7.80; Si 3.16 1.35 -7.72; Si 3.16 -2.43 7.56; Ni -3.53 -0.16 7.80; Si -3.52 1.34 -7.72; Ni 1.50 3.55 7.76; Si -3.53 -2.42 7.56; Ni -1.86 3.55 7.71; Ni -0.19 3.61 -7.96; Ni 1.49 -4.01 7.76; Ni -0.18 -3.96 -7.96; Si -0.18 -5.53 6.96; Ni -1.86 -4.02 7.72; Si -0.18 5.12 7.57; Si -0.18 5.81 -7.12; Ni 4.83 -0.24 -7.87; Ni 3.16 3.61 -7.96; Ni 1.49 -1.80 9.12; Ni 3.18 -3.95 -7.95; Ni -0.18 2.04 9.23; Ni -5.19 -0.24 -7.91; Ni -1.86 -1.77 9.12; Si 1.49 0.48 9.37; Ni -0.18 -1.74 -9.38; Ni 1.49 1.97 -9.26; Si -1.86 0.48 9.43; Ni -1.85 2.00 -9.27; Si -0.18 -6.23 -7.74; Ni 3.16 2.04 9.23; Ni 3.16 -1.74 -9.38; Ni -3.54 2.04 9.23; Ni 6.50 -0.17 7.80; Ni -3.53 -1.74 -9.38; Si 1.49 -3.30 -9.52; Si -1.85 -0.20 -10.09; Si -1.86 -3.30 -9.58; Si 1.49 -0.24 -10.21; Ni 4.83 -1.77 9.12; Si 1.49 4.26 -9.52; Si 4.84 0.48 9.43; Si -1.85 4.26 -9.58; Ni 4.83 2.00 -9.27; Si -1.86 3.58 9.94; Si -5.20 0.48 9.37; Ni -0.18 -5.52 9.23; Si 1.49 3.54 10.06; Si -1.86 -3.98 9.94; Si -0.18 -2.08 10.67; Ni 1.49 5.75 9.12; Ni 1.49 -5.59 -9.27; Si 1.49 -4.01 10.06; Si -0.18 1.70 -10.82; Ni -0.18 5.82 -9.39; Si 4.83 -0.20 -10.09; Si 3.16 -2.08 10.67; Si 3.16 1.70 -10.82; Si -3.53 -2.08 10.67; Ni 1.49 -0.57 11.35; Si -5.20 -0.23 -10.22; Si -0.19 1.00 11.43; Si -3.53 1.70 -10.82; Ni -1.86 -0.61 11.48; Ni -0.31 -0.47 -11.70; Si 3.17 1.00 11.43; Si -0.19 -2.78 -11.58; Si -0.18 5.48 10.67; Si -3.52 1.00 11.43; Ni -0.31 3.31 11.55; Ni 1.49 3.21 -11.50; Ni 3.29 -0.47 -11.70; Ni -1.86 3.17 -11.63; Ni -3.40 -0.47 -11.70; Si -0.18 -5.86 -10.82; Ni -0.31 -4.25 11.55; Si 3.17 -2.78 -11.58; Ni 1.49 -4.35 -11.50; Si -3.52 -2.78 -11.58; Ni 3.29 3.31 11.55; Ni 4.83 -0.61 11.48; Ni -3.40 3.31 11.55; Ni -5.20 -0.57 11.35; Si -0.19 4.78 -11.58; Ni -1.86 -4.39 -11.63; Ni 0.08 -2.00 12.91; Ni 0.08 1.78 -13.06; Si -0.19 -6.56 11.43; Si 1.49 -0.14 -13.10; Si -1.85 0.53 -13.20; Ni 2.90 -2.00 12.91; Ni 2.90 1.78 -13.06; Si 1.49 3.64 12.95; Si -1.85 -3.25 13.05; Ni -3.79 -2.00 12.91; Si 1.49 -3.92 12.95; Ni -0.31 7.09 -11.70; Ni -3.79 1.78 -13.06; Si -1.85 4.31 13.05; Ni 0.08 5.56 12.91; Si 4.84 0.53 -13.20; Si -5.20 -0.14 -13.10; Ni 0.08 -5.78 -13.06"}, "run_times": ["relaxations with the learned potential PET-MAD, which propose the guest's sites, 3 runs (96 to 224 atoms): 225 to 398 s each on 16 vCPUs (AMD EPYC).", "r²SCAN relaxation, 2 runs (96 atoms): 98 to 148 s each on 8 vCPUs (AMD EPYC).", "r²SCAN single point, with a search for lower electronic states, in the DFT code, 2 runs (96 atoms): 336 to 1,340 s each on 8 vCPUs (AMD EPYC, Intel Xeon).", "PBEsol stresses of the perfect crystal, for its lattice, in the DFT code (8 atoms): 54 s on 16 vCPUs (AMD EPYC).", "PBEsol single point, with a search for lower electronic states, in the DFT code, 2 runs (96 atoms): 165 to 208 s each on 8 vCPUs (AMD EPYC, Intel Xeon).", "RPBE stresses of the perfect crystal, for its lattice, in the DFT code (8 atoms): 49 s on 16 vCPUs (AMD EPYC).", "RPBE single point, with a search for lower electronic states, in the DFT code, 2 runs (96 atoms): 156 to 460 s each on 8 vCPUs (AMD EPYC, Intel Xeon).", "r²SCAN relaxation (224 atoms): 14 s on one H200.", "r²SCAN relaxation, 16 runs (224 atoms): 184 to 915 s each on 16 vCPUs (AMD EPYC, Intel Xeon).", "r²SCAN single point, with a search for lower electronic states, in the DFT code, 2 runs (224 atoms): 51 to 81 s each on one H200.", "r²SCAN single point, with a search for lower electronic states, in the DFT code, 7 runs (224 atoms): 54 to 88 s each on one H100.", "PBEsol single point, with a search for lower electronic states, in the DFT code, 4 runs (224 atoms): 30 to 44 s each on one H100.", "RPBE single point, with a search for lower electronic states, in the DFT code, 2 runs (224 atoms): 33 to 53 s each on one H100.", "RPBE single point, with a search for lower electronic states, in the DFT code, 2 runs (224 atoms): 33 to 40 s each on one H200.", "r²SCAN relaxation, 7 runs (224 atoms): 20 to 43 s each on one H100."]}